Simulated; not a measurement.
{"formula": "La2MnZnAs2O2", "space_group": "P-4m2", "property": "lattice thermal conductivity", "of": {"temperature_K": 300}, "method": {"name": "the phonons' Boltzmann equation with three-phonon, four-phonon and isotope scattering but none by spins, and wave-like tunnelling between branches, on forces from r²SCAN", "program": "The DFT code, phono3py 4.13 and FourPhonon 1.3, with our own scripts for the force constants", "known_error": "In our test of r²SCAN near 300 K on 44 crystals that are bonded in three dimensions, it lay typically 13% above single crystals' measured values and 50% above polycrystals', and one in ten was off by a factor of 2. None of those was a metal or a magnet, or held hydrogen."}, "notes": ["The crystal is taken as perfectly ordered, and any mixing of its elements on one kind of site, as in a solid solution, would usually lower the conductivity, and greatly if their masses differ widely.", "The conductivity is a mean over directions, for the perfect lattice as it is at 0 K, whether or not that survives to this temperature.", "The force constants were fitted to the forces in 68 randomly displaced supercells, with Born charges found by perturbation theory with PBEsol+U, on the crystal as relaxed in that, with a U of 3.9 eV on Mn.", "The forces are those of the antiferromagnetic state that was calculated, at 0 K. Heat that the spins carry is left out, and so is their scattering of phonons. That scattering would lower the lattice's part, above all where the spins are disordered. In our test at 300 K, MnF₂, MnO and MnTe, and NiO and Fe₂O₃ with a U, came out at 0.7 to 1.4 times their measured conductivities, but Cr₂O₃ at 3.4 times.", "The strongest bonds set the cubic forces' share, which says little of a loosely held atom.", "The carriers' medians are weighted by the heat that each mode carries, and that of the free path needn't be the product of the other two. These medians follow whichever modes still carry the heat, so more scattering can raise them.", "The carriers' speed along a direction is only its part that way, and the figures that name no direction are of the mean.", "Branches are counted from the lowest at each wavevector.", "The phonons' mesh has 1,183 wavevectors, and a listed mode's share of the heat is that of all its equivalent wavevectors together. The modes nearest Γ also stand for the longer waves that the mesh misses, so their shares, and those of the lowest frequencies, depend on the mesh.", "Tunnelling between branches is in the conductivity, and is left out of the shares of the heat and of the medians.", "The grains' walls are taken to scatter every phonon. The values by axis within one grain include tunnelling.", "The heat capacity and the diffusivity too are the vibrations' alone.", "Wavevectors q are in the reciprocal axes of the conventional cell.", "The remaining notes are on the crystal's structure and ground state.", "r²SCAN can choose the wrong magnetic order, or give one to a crystal that really has none."], "caution": "The crystal's structure or ground state is in some doubt; see the notes after the results.", "values": {"conductivity_W_per_m_K": 7.7, "conductivity_by_axis_W_per_m_K": {"a": 9.5, "b": 9.5, "c": 4.1}, "isotopically_pure_conductivity_W_per_m_K": 7.7, "conductivity_in_100_nm_grains_W_per_m_K": 4.9, "conductivity_by_axis_within_one_100_nm_grain_W_per_m_K": {"a": 6.4, "b": 6.4, "c": 1.9}, "frequency_below_which_heat_is_carried_in_100_nm_grains_cm-1": {"50%": 76, "90%": 339}, "percent_of_heat_by_the_lowest_three_branches_in_100_nm_grains": 51, "lattice_thermal_diffusivity_mm2_per_s": 3.9, "isochoric_heat_capacity_MJ_per_m3_K": 1.97, "heat_carriers": {"median_free_path_nm": 33, "median_speed_km_per_s": 2.4, "median_lifetime_ps": 15, "percent_of_heat_capacity_that_carries_half_the_heat": 2.1}, "heat_carriers_along_the_best_direction": {"median_speed_km_per_s": 1.8, "median_lifetime_ps": 13, "percent_of_heat_capacity_that_carries_half_the_heat": 2.0}, "heat_carriers_along_the_worst_direction": {"median_speed_km_per_s": 1.9, "median_lifetime_ps": 51, "percent_of_heat_capacity_that_carries_half_the_heat": 0.15}, "frequency_below_which_heat_is_carried_cm-1": {"50%": 62, "90%": 307}, "percent_of_heat_by_frequency_cm-1": {"0 to 50": 41, "50 to 100": 38, "100 to 150": 8, "150 to 200": 1, "200 to 250": 0, "250 to 300": 1, "300 to 350": 5, "350 to 400": 3, "over 400": 2}, "percent_of_heat_by_branch": {"1": 17, "2": 22, "3": 26, "4": 6, "5": 7, "6": 4, "7 to 24": 17}, "modes_that_carry_the_most_heat": [{"branch": 3, "at": "q = (1/13, 0, 0)", "equivalent_wavevectors": 4, "frequency_cm-1": 31, "speed_km_per_s": 4.8, "lifetime_ps": 96, "percent_of_heat": 5.4}, {"branch": 3, "at": "q = (0, 0, 1/7)", "equivalent_wavevectors": 2, "frequency_cm-1": 21, "speed_km_per_s": 3.9, "lifetime_ps": 310, "percent_of_heat": 4.5}, {"branch": 2, "at": "q = (1/13, 1/13, 0)", "equivalent_wavevectors": 4, "frequency_cm-1": 27, "speed_km_per_s": 2.9, "lifetime_ps": 180, "percent_of_heat": 3.1}, {"branch": 1, "at": "q = (1/13, 0, 1/7)", "equivalent_wavevectors": 8, "frequency_cm-1": 20, "speed_km_per_s": 2.4, "lifetime_ps": 140, "percent_of_heat": 3.0}, {"branch": 3, "at": "q = (1/13, 0, 1/7)", "equivalent_wavevectors": 8, "frequency_cm-1": 37, "speed_km_per_s": 4.4, "lifetime_ps": 29, "percent_of_heat": 2.1}, {"branch": 2, "at": "q = (1/13, 0, 0)", "equivalent_wavevectors": 4, "frequency_cm-1": 18, "speed_km_per_s": 2.8, "lifetime_ps": 92, "percent_of_heat": 1.8}, {"branch": 3, "at": "q = (1/13, 1/13, 0)", "equivalent_wavevectors": 4, "frequency_cm-1": 42, "speed_km_per_s": 4.4, "lifetime_ps": 38, "percent_of_heat": 1.4}, {"branch": 2, "at": "q = (1/13, 1/13, 1/7)", "equivalent_wavevectors": 8, "frequency_cm-1": 29, "speed_km_per_s": 2.8, "lifetime_ps": 53, "percent_of_heat": 1.4}], "heat_capacity_weighted_anharmonic_linewidth_percent_of_frequency": 1.4, "cubic_forces_at_classical_thermal_displacements_percent_of_harmonic": 17, "four_phonon_percent_of_heat_carrying_phonons_scattering": 6, "tunnelling_percent_of_conductivity": 1}, "structure": {"cell": {"a": 4.101, "c": 9.112}, "sites": [["La", "2g", 0, 0.5, 0.367], ["Mn", "1a", 0, 0, 0], ["Zn", "1b", 0.5, 0.5, 0], ["As", "2g", 0, 0.5, 0.8327], ["O", "1c", 0.5, 0.5, 0.5], ["O", "1d", 0, 0, 0.5]], "relaxed_in": "r²SCAN", "starting_structure": "a calculated one from the Open Quantum Materials Database"}, "ground_state": {"method": "r²SCAN", "program": "dft", "energy_above_hull_meV_per_atom": 0, "magnetic_order": "antiferromagnetic"}, "notes_on_the_results": {"notes": ["The conductivity would be 7% higher without four-phonon scattering, and 4% lower in the relaxation-time approximation.", "Our own correction for the longest sound waves, which phono3py's mesh samples poorly, gives 10% of the conductivity.", "By the fitted force constants, the lowest optical mode at Γ is 62 cm⁻¹, moving the atoms mostly perpendicular to c, with 43% of its kinetic energy on La, 23% on As, 19% on Zn and 12% on Mn; and the lowest mode of the waves that double the cell, at Z, is 38 cm⁻¹, moving the atoms mostly perpendicular to c, with 89% of its kinetic energy on La. Under 40 cm⁻¹ the fit can be off by tens of cm⁻¹, and can hide a weak instability. A mode can be low because its atoms are heavy, so these shares needn't show which atom is held most loosely.", "A separate calculation of its harmonic spectrum, by frozen waves, found no imaginary mode at its own wavevectors.", "The remaining notes are on the crystal's structure and ground state.", "Without a U, the gap in r²SCAN of a compound with moments on an open d shell can be several times too narrow."]}, "run_times": {"this_property": ["Drawing of randomly displaced supercells: 1 s on 4 vCPUs (AMD EPYC).", "r²SCAN single point, 72 runs (spin-polarised): from 20 s (48 atoms, 6 k-points) to 1.8 min (80 atoms, 2×2×2 k-mesh) on 16 vCPUs (AMD EPYC), summing to 57 min.", "PBEsol+U single point, 2 runs (16 atoms, spin-polarised): 14 s (32 k-points) and 22 s (147 k-points) on 4 vCPUs (AMD EPYC).", "PBEsol+U relaxation (16 atoms, 32 k-points, spin-polarised, 6 steps): 27 s on 4 vCPUs (AMD EPYC).", "PBEsol+U single point with band energies, 2 runs (16 atoms, 147 k-points, spin-polarised): 20 s (bands at 24 k-points) and 22 s (bands at 40 k-points) on 16 vCPUs (AMD EPYC).", "PBEsol+U single point with band energies, 2 runs (16 atoms, 147 k-points, spin-polarised): 27 s (bands at 6 k-points) and 29 s (bands at 4 k-points) on 4 vCPUs (AMD EPYC).", "PBEsol+U DFPT permittivity and Born charges with their ground state (16 atoms, 72 k-points, 243-point k-mesh for the density and further k-points of its own for the field's response, spin-polarised): 2.5 min on 32 vCPUs (Intel Xeon).", "phono3py and FourPhonon, phonon Boltzmann transport with three-phonon scattering and randomly sampled four-phonon processes, after a fit of force constants to given forces (8 atoms, 1,183 three-phonon q-points): 2.8 min on 16 vCPUs (AMD EPYC).", "Together these used 18 vCPU-hours."]}}